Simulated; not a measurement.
{"material": "amorphous SiO₂/largely crystalline HfO₂ with an oxide layer of Be", "family": "dipole layers between amorphous silica and largely crystalline hafnia", "design": {"dopant": "Be", "codopant": null, "share": 50}, "added_cations_1e14_per_cm2": {"Be": 7.26}, "method": "Learned potentials made this structure. NEP89 quenched the two films, and PET-MAD relaxed them, and then, with every mass set to 25 u, melted the middle of the stack at 5000 K, held it at 3200 K for 4.5 ps, cooled it to 1400 K in 9 ps and then to 100 K, and relaxed it. r²SCAN at 500 eV (PAW, Γ point, dipole correction) then relaxed it for up to 12 steps, towards 0.12 eV/Å. Atoms tagged 0 stayed where the potentials put them, and those tagged 2 moved as one body. The undoped stacks' and crystalline oxides' values were calculated beforehand in the DFT code, with the same PAW files. A threshold shift is the vacuum step of a blank, which is the same stack with a layer of HfO₂, less this stack's.", "check_against_measurements": "This method missed its check: for six elements, differences between mean shifts were 0.32 V off, where 0.25 was allowed and predicting no change gives 0.44. That supports a large change's direction, and not its size. The other quantities are unchecked. No measured shift was compared for Be.", "limits": "There is no silicon channel, gate metal or fixed charge, and the layer was put at the interface by hand. The potentials have no explicit long-range electrostatics. PET-MAD's energies favour large dipoles more than r²SCAN's do, so it probably exaggerates differences between layers. The slab's free faces can set its gap. The melt's height is fixed by an assumed volume for each oxide, which the added thickness mostly repeats.", "note": "This is one small glass. Its step scatters from glass to glass by 0.6 to 1.2 V, depending on the layer, so only the mean of many is a prediction. A state's shares are as the DFT code divides it among the atoms, and another division would give other shares.", "zero_of_the_shifts": "The blank only adds HfO₂ to HfO₂, which should shift nothing, yet its vacuum step lies 0.26 ± 0.05 V from that of the stack with no layer, for an unknown cause. So the zero of these shifts is unsure by about that much, and those from the blank were mostly more negative than the measured ones.", "threshold_shift_of_all_cells_V": {"mean": 0.151, "standard_error": 0.078, "cells": 127, "mean_from_the_stack_with_no_layer": 0.411}, "r2SCAN": {"vacuum_step_hafnia_less_silica_eV": -1.483, "slab_gap_eV": 4.19, "highest_filled_state_shares": {"O": 0.95, "Si": 0.03, "Hf": 0.02, "Be": 0.0}, "lowest_empty_state_shares": {"O": 0.45, "Si": 0.0, "Hf": 0.55, "Be": 0.0}, "threshold_shift_V": -0.22, "largest_force_left_eV_per_angstrom": 0.082, "dopants": {"Be": {"effective_coordination_number": 3.29, "oxygen_bond_angstrom": 1.603, "share_of_its_oxygens_on_Si": 0.28, "share_of_its_oxygens_on_Hf": 0.72}}, "Si_O_Si_bridges": 40, "oxygens_on_one_Si": 17, "O_O_bonds": 0}, "structure_from_the_learned_potentials": {"cell_angstrom": [10.5, 10.5, 27.0], "elements": "O O O O O Si Si Si Si O Si Si O O O O O O O O Si Si O O Si Si O O O O Si O O Si Si O O Si O O Si Si Si Si O Si O O O O O O Si Si O O O Si O O O O O Si O O O O O Si O O Hf O Hf Hf Hf Hf O O O O O O O O O O O Hf O O O O O O O O O O O O O O Hf Hf Hf O O O O O Hf Hf Hf O O O O O Hf Hf Hf Hf Hf Hf O Hf O Hf Hf O O O O O Hf Hf O O Hf O O O O O O O O Be Be Be O Be Be O Be Be Be O", "tags": "0110100111100100111001010110001111000011111110111000011100000000001110012211112111212112212221211212122112122121212112121221222211221111212221121111111111111111", "positions_angstrom": [[1.5, 6.109, 8.336], [9.13, 1.179, 11.971], [0.419, 3.207, 14.388], [9.453, 1.032, 5.009], [8.426, 8.982, 11.397], [4.208, 8.184, 6.014], [9.647, 2.476, 5.804], [7.184, 5.676, 14.335], [9.89, 8.315, 11.325], [3.704, 6.924, 12.239], [8.292, 4.537, 9.138], [3.072, 6.487, 8.202], [7.533, 4.379, 7.705], [10.021, 7.083, 12.389], [8.498, 3.562, 5.39], [2.8, 2.696, 7.328], [2.263, 1.389, 9.633], [0.572, 5.972, 14.49], [5.876, 7.386, 10.975], [9.347, 2.106, 7.367], [7.524, 4.675, 6.119], [9.958, 7.032, 14.003], [7.769, 8.031, 7.447], [2.462, 1.808, 15.518], [6.704, 9.218, 7.477], [10.5, 6.592, 8.643], [7.318, 5.916, 12.665], [3.265, 4.152, 5.244], [8.193, 6.123, 5.734], [9.105, 8.671, 5.207], [1.205, 4.532, 14.733], [4.807, 3.358, 13.646], [9.237, 0.711, 9.502], [1.749, 2.138, 10.965], [9.963, 10.041, 5.52], [0.976, 9.902, 5.001], [5.645, 8.907, 6.292], [2.952, 1.328, 8.192], [3.957, 9.191, 10.526], [1.344, 3.336, 18.403], [6.598, 5.936, 11.257], [4.288, 7.596, 10.804], [9.329, 1.973, 10.54], [6.273, 2.743, 14.197], [9.751, 5.174, 8.87], [2.338, 2.895, 5.771], [5.97, 0.335, 10.833], [3.605, 6.636, 9.717], [7.563, 5.669, 10.01], [3.351, 7.867, 7.367], [0.69, 3.065, 5.639], [9.98, 10.101, 7.142], [4.397, 5.188, 5.882], [5.039, 10.218, 9.678], [5.859, 9.116, 8.835], [7.25, 4.004, 14.244], [5.934, 4.643, 5.679], [2.359, 10.478, 5.616], [3.961, 5.355, 7.45], [3.424, 9.337, 5.194], [2.252, 0.192, 7.248], [2.692, 1.472, 5.021], [4.458, 0.77, 8.456], [8.807, 7.499, 6.34], [10.143, 7.243, 7.204], [4.354, 6.725, 5.267], [10.318, 7.654, 9.872], [0.272, 2.694, 10.631], [8.331, 3.144, 10.004], [9.003, 0.622, 7.924], [7.481, 0.161, 7.494], [5.427, 4.812, 11.234], [3.888, 5.068, 21.571], [5.038, 3.316, 21.995], [7.843, 8.602, 17.84], [4.268, 8.125, 13.915], [2.813, 5.179, 17.906], [2.222, 1.493, 17.546], [10.288, 3.326, 21.999], [3.816, 2.798, 17.601], [2.682, 4.569, 13.972], [10.041, 4.985, 17.053], [2.596, 3.324, 21.946], [8.537, 6.607, 14.624], [5.358, 5.068, 20.182], [5.643, 6.455, 14.473], [9.109, 7.028, 17.889], [5.357, 8.569, 20.179], [10.284, 10.325, 21.994], [7.298, 10.392, 12.329], [7.842, 10.324, 21.945], [7.884, 8.573, 19.988], [5.359, 1.571, 20.176], [2.725, 3.378, 11.301], [2.593, 10.321, 21.942], [6.496, 3.254, 18.357], [1.008, 0.089, 18.446], [2.637, 1.576, 19.987], [10.43, 8.471, 14.619], [2.635, 8.575, 19.982], [2.541, 9.224, 13.589], [5.035, 10.32, 21.992], [5.033, 6.818, 21.994], [3.897, 6.914, 18.049], [5.467, 6.7, 16.638], [1.223, 10.326, 20.469], [5.535, 1.632, 17.75], [7.886, 5.072, 19.99], [10.284, 6.822, 21.995], [0.226, 0.402, 14.264], [7.841, 6.826, 21.945], [6.537, 10.43, 18.346], [6.477, 3.32, 20.47], [9.647, 1.146, 18.191], [1.226, 3.326, 20.471], [3.798, 0.11, 17.741], [6.623, 6.794, 18.354], [7.888, 1.575, 19.988], [1.919, 4.44, 16.216], [7.845, 3.324, 21.946], [3.741, 3.358, 15.469], [3.886, 8.569, 21.568], [9.136, 8.573, 21.573], [8.136, 4.989, 17.831], [6.472, 6.82, 20.47], [9.139, 5.072, 21.574], [2.592, 6.825, 21.938], [3.891, 1.57, 21.57], [4.359, 4.992, 16.509], [3.825, 4.613, 12.286], [6.474, 10.321, 20.469], [0.107, 8.575, 20.183], [8.987, 10.091, 17.256], [8.174, 9.803, 14.189], [1.367, 6.682, 18.177], [0.259, 1.883, 16.673], [9.14, 1.575, 21.574], [2.936, 8.756, 17.612], [0.109, 1.579, 20.183], [2.637, 5.07, 19.985], [1.222, 6.824, 20.466], [9.075, 3.073, 18.062], [1.752, 9.312, 16.247], [0.107, 5.074, 20.181], [7.091, 5.435, 16.192], [1.61, 1.032, 12.158], [4.053, 8.102, 15.871], [6.747, 1.528, 13.339], [6.762, 8.403, 16.158], [1.343, 9.338, 14.774], [0.034, 0.592, 12.633], [9.628, 9.814, 14.577], [0.431, 9.491, 11.852], [10.455, 6.373, 17.582], [0.739, 1.807, 15.057], [5.659, 2.258, 15.714], [1.829, 9.937, 12.394], [6.972, 9.074, 14.773], [0.006, 3.529, 17.432], [5.853, 9.23, 13.598]]}, "structure_after_r2SCAN": {"cell_angstrom": [10.5, 10.5, 27.0], "elements": "O O O O O Si Si Si Si O Si Si O O O O O O O O Si Si O O Si Si O O O O Si O O Si Si O O Si O O Si Si Si Si O Si O O O O O O Si Si O O O Si O O O O O Si O O O O O Si O O Hf O Hf Hf Hf Hf O O O O O O O O O O O Hf O O O O O O O O O O O O O O Hf Hf Hf O O O O O Hf Hf Hf O O O O O Hf Hf Hf Hf Hf Hf O Hf O Hf Hf O O O O O Hf Hf O O Hf O O O O O O O O Be Be Be O Be Be O Be Be Be O", "tags": "0110100111100100111001010110001111000011111110111000011100000000001110012211112111212112212221211212122112122121212112121221222211221111212221121111111111111111", "positions_angstrom": [[1.5, 6.109, 8.336], [9.051, 1.354, 11.941], [0.194, 3.389, 14.175], [9.453, 1.032, 5.009], [8.322, 9.196, 11.27], [4.208, 8.184, 6.014], [9.647, 2.476, 5.804], [7.002, 5.883, 14.266], [9.779, 8.51, 11.213], [3.56, 7.082, 12.179], [8.243, 4.624, 9.144], [3.072, 6.487, 8.202], [7.533, 4.379, 7.705], [9.824, 7.298, 12.293], [8.498, 3.562, 5.39], [2.8, 2.696, 7.328], [2.249, 1.402, 9.623], [0.355, 6.155, 14.32], [5.796, 7.49, 10.963], [9.347, 2.106, 7.367], [7.524, 4.675, 6.119], [9.754, 7.251, 13.901], [7.769, 8.031, 7.447], [2.214, 2.038, 15.377], [6.704, 9.218, 7.477], [10.504, 6.643, 8.655], [7.234, 6.025, 12.602], [3.265, 4.152, 5.244], [8.193, 6.123, 5.734], [9.105, 8.671, 5.207], [0.972, 4.714, 14.537], [4.623, 3.571, 13.536], [9.207, 0.77, 9.5], [1.689, 2.247, 10.876], [9.963, 10.041, 5.52], [0.976, 9.902, 5.001], [5.645, 8.907, 6.292], [2.952, 1.328, 8.192], [3.899, 9.266, 10.464], [1.046, 3.626, 18.233], [6.507, 6.031, 11.206], [4.217, 7.686, 10.766], [9.273, 2.074, 10.484], [6.076, 2.95, 14.103], [9.713, 5.259, 8.939], [2.338, 2.895, 5.771], [5.903, 0.446, 10.781], [3.585, 6.657, 9.713], [7.453, 5.764, 9.945], [3.351, 7.867, 7.367], [0.69, 3.065, 5.639], [9.98, 10.101, 7.142], [4.397, 5.188, 5.882], [5.025, 10.249, 9.647], [5.864, 9.133, 8.84], [7.059, 4.199, 14.222], [5.934, 4.643, 5.679], [2.359, 10.478, 5.616], [3.961, 5.355, 7.45], [3.424, 9.337, 5.194], [2.252, 0.192, 7.248], [2.692, 1.472, 5.021], [4.458, 0.77, 8.456], [8.807, 7.499, 6.34], [10.143, 7.243, 7.204], [4.354, 6.725, 5.267], [10.294, 7.782, 9.812], [0.219, 2.785, 10.496], [8.251, 3.231, 9.998], [9.003, 0.622, 7.924], [7.481, 0.161, 7.494], [5.326, 4.924, 11.192], [3.563, 5.36, 21.399], [4.713, 3.61, 21.824], [7.574, 8.89, 17.68], [4.121, 8.355, 13.801], [2.521, 5.427, 17.728], [1.933, 1.749, 17.397], [9.963, 3.619, 21.828], [3.517, 3.074, 17.454], [2.458, 4.734, 13.792], [9.778, 5.275, 16.872], [2.271, 3.617, 21.775], [8.333, 6.864, 14.546], [5.034, 5.361, 20.01], [5.459, 6.688, 14.321], [8.852, 7.324, 17.742], [5.033, 8.862, 20.008], [9.96, 10.618, 21.823], [7.217, 10.592, 12.274], [7.518, 10.617, 21.773], [7.56, 8.866, 19.816], [5.034, 1.864, 20.005], [2.644, 3.512, 11.154], [2.269, 10.614, 21.77], [6.189, 3.54, 18.198], [0.658, 0.398, 18.286], [2.313, 1.869, 19.815], [10.269, 8.662, 14.539], [2.311, 8.868, 19.811], [2.381, 9.417, 13.489], [4.71, 10.613, 21.82], [4.708, 7.111, 21.823], [3.636, 7.15, 17.917], [5.203, 6.938, 16.505], [0.899, 10.619, 20.297], [5.237, 1.904, 17.624], [7.562, 5.365, 19.818], [9.959, 7.115, 21.824], [0.082, 0.57, 14.185], [7.517, 7.119, 21.774], [6.256, 10.702, 18.18], [6.152, 3.613, 20.298], [9.34, 1.444, 17.998], [0.902, 3.619, 20.3], [3.51, 0.385, 17.646], [6.346, 7.088, 18.2], [7.563, 1.868, 19.817], [1.655, 4.65, 16.035], [7.52, 3.616, 21.775], [3.502, 3.584, 15.324], [3.561, 8.862, 21.396], [8.812, 8.866, 21.401], [7.9, 5.278, 17.7], [6.148, 7.113, 20.299], [8.815, 5.365, 21.402], [2.267, 7.118, 21.766], [3.566, 1.863, 21.399], [4.075, 5.257, 16.33], [3.668, 4.793, 12.156], [6.15, 10.614, 20.298], [-0.217, 8.868, 20.011], [8.7, 10.381, 17.049], [8.024, 9.994, 14.124], [1.093, 6.96, 17.984], [-0.034, 2.183, 16.499], [8.815, 1.868, 21.402], [2.706, 8.998, 17.478], [-0.215, 1.872, 20.012], [2.312, 5.363, 19.813], [0.897, 7.117, 20.295], [8.804, 3.384, 17.925], [1.546, 9.623, 16.131], [-0.217, 5.367, 20.009], [6.842, 5.697, 16.073], [1.523, 1.201, 12.114], [3.828, 8.358, 15.74], [6.593, 1.745, 13.251], [6.502, 8.645, 16.015], [1.17, 9.595, 14.646], [-0.066, 0.751, 12.569], [9.464, 10.008, 14.557], [0.326, 9.678, 11.732], [10.186, 6.665, 17.388], [0.527, 2.03, 14.91], [5.407, 2.462, 15.593], [1.718, 10.106, 12.273], [6.782, 9.291, 14.648], [-0.267, 3.814, 17.251], [5.703, 9.451, 13.466]]}, "run_times": ["melt and quench of 2 cells with the learned potential PET-MAD, 64 runs (160 atoms): 2,552 to 5,423 s each on 4 vCPUs (AMD EPYC, Intel Xeon).", "r²SCAN relaxation, 127 runs (160 atoms): 100 to 763 s each on 16 vCPUs (AMD EPYC, Intel Xeon).", "HSE06 single point, 4 runs (160 atoms): 381 to 795 s each on 16 vCPUs (AMD EPYC, Intel Xeon)."]}